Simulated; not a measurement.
{"material": "amorphous Al₀.₅Hf₀.₅O₁.₅N₀.₁₇ on 4H-SiC", "family": "amorphous insulators on GaN and silicon carbide", "design": {"channel": "4H-SiC", "host": "Al", "guest": "Hf", "share": 0.5, "nitrogen": 0.1}, "what": "one periodic stack of amorphous Al₀.₅Hf₀.₅O₁.₅N₀.₁₇ and 4H-SiC(0001), with two interfaces", "formula": "Al20Hf20C120H24N8O70Si120", "method": "Quenched from the melt with the learned potential PET-MAD, and partly relaxed in r²SCAN with the channel's inner planes held. The barriers use this stack's line-up, HSE06 edges for the channel, and dielectric-dependent PBE0 edges for the vibrating glass. The channel is two mirrored halves, whose backs are capped with hydrogen and face each other across a gap.", "check_against_measurements": {"summary": "Barriers for holes were compared with 18 photoemission values from three groups, mostly of simple oxides on GaN. A change of insulator within one group's values was 0.63 eV off, against 1.03 eV for predicting no change, but among the metal oxides alone it was hardly better than predicting no change. Barriers for electrons failed the same check (1.6 eV off, no better than no change), and oxynitrides, the interface's own dipole and the other properties are unchecked.", "properties": {"barrier for holes": {"bar": "missed, with an error in a change of 0.63 eV, where 0.5 was allowed and predicting no change gives 1.03", "least_change_taken_as_resolved": "0.65 eV"}}, "failed": {"barrier for electrons": "an error in a change of 1.63 eV, against a bar of 0.50 and 1.60 for predicting no change"}}, "known_limit": "Against 12 measured cases on GaN and SiC, ten of this method's conduction edges were within about 0.8 eV, as often high as low. MgO's was about 3 eV too low, and that of an oxide of Al and Ti 1.5 eV too high. So a change in the barrier for electrons between insulators was no better than predicting none.", "caveats": ["By our own rule, a cell is partly crystallised if its cations' strongest Bragg peak is over half a perfect crystal's. Glassy ones have 0.15 to 0.4 of it, and some lie between.", "The hybrid's gaps of these glasses can miss those of real films by about 2 eV either way. Silica's is 9.9 eV against a measured 8.9 (Afanas'ev and Stesmans, 2000), and MgO's barriers on GaN are 2.3 eV for holes and 0.1 for electrons, against a measured 1.2 and 2.8 (Supardan and colleagues, 2019)."], "against_photoemission": "This very pair wasn't compared. In the check's Al₂Hf₂O₇ on 4H-SiC, the insulator's conduction edge over the channel's valence edge is 0.24 eV below one group's measured value, and the barrier for holes is 1.01 eV above one group's measured value. Nitrogen moves the valence edge, and this design may miss by another amount.", "quench_ps": 13.8, "partly_crystallised": false, "strongest_bragg_peak_of_the_cations": 0.226, "barriers_ev": {"electrons": 1.258, "holes": 1.354}, "r2scan_gap_at_one_k_point_ev": 3.086, "largest_force_left_ev_angstrom": 0.72, "structure_from_learned_potential": {"lattice_angstrom": [[9.228, 5.328, 0.0], [-9.228, 5.328, 0.0], [0.0, 0.0, 45.338]], "sites_fractional": [["Si", 1.0, 0.5002, 0.6055], ["Si", 0.1727, 0.8335, 0.602], ["Si", 0.0037, 0.9993, 0.6044], ["Si", 0.1702, 0.3379, 0.6036], ["Si", 0.3397, 0.6731, 0.6044], ["Si", 0.3301, 0.1676, 0.6057], ["Si", 0.5048, 0.5088, 0.6048], ["Si", 0.6701, 0.8407, 0.6052], ["Si", 0.5085, 0.0085, 0.6034], ["Si", 0.667, 0.3406, 0.6063], ["Si", 0.8365, 0.6713, 0.6042], ["Si", 0.8344, 0.1706, 0.6044], ["C", 0.1691, 0.6654, 0.5908], ["C", 0.3377, 0.0058, 0.5907], ["C", 0.1672, 0.1677, 0.5906], ["C", 0.3378, 0.5062, 0.5906], ["C", 0.5044, 0.8389, 0.59], ["C", 0.4973, 0.3358, 0.5923], ["C", 0.6706, 0.6736, 0.5906], ["C", 0.8378, 0.0038, 0.5913], ["C", 0.6705, 0.1749, 0.5904], ["C", 0.8351, 0.5041, 0.5909], ["C", 0.0045, 0.8344, 0.5901], ["C", 0.0017, 0.3355, 0.5908], ["Si", 0.1667, 0.6657, 0.5489], ["Si", 0.3344, 0.0019, 0.5488], ["Si", 0.1667, 0.1666, 0.5489], ["Si", 0.3344, 0.5015, 0.5489], ["Si", 0.501, 0.834, 0.5487], ["Si", 0.4991, 0.3333, 0.5496], ["Si", 0.6671, 0.6679, 0.549], ["Si", 0.834, 0.0006, 0.5492], ["Si", 0.6674, 0.1685, 0.549], ["Si", 0.8335, 0.5004, 0.5493], ["Si", 0.0003, 0.833, 0.5486], ["Si", 0.9998, 0.3336, 0.5491], ["C", 0.1667, 0.5, 0.5351], ["C", 0.3333, 0.8333, 0.5351], ["C", 0.1667, 1.0, 0.5351], ["C", 0.3333, 0.3333, 0.5351], ["C", 0.5, 0.6667, 0.5351], ["C", 0.5, 0.1667, 0.5351], ["C", 0.6667, 0.5, 0.5351], ["C", 0.8333, 0.8333, 0.5351], ["C", 0.6667, 1.0, 0.5351], ["C", 0.8333, 0.3333, 0.5351], ["C", 0.0, 0.6667, 0.5351], ["C", 0.0, 0.1667, 0.5351], ["Si", 0.1667, 0.5, 0.4934], ["Si", 0.3333, 0.8333, 0.4934], ["Si", 0.1667, 1.0, 0.4934], ["Si", 0.3333, 0.3333, 0.4934], ["Si", 0.5, 0.6667, 0.4934], ["Si", 0.5, 0.1667, 0.4934], ["Si", 0.6667, 0.5, 0.4934], ["Si", 0.8333, 0.8333, 0.4934], ["Si", 0.6667, 1.0, 0.4934], ["Si", 0.8333, 0.3333, 0.4934], ["Si", 0.0, 0.6667, 0.4934], ["Si", 0.0, 0.1667, 0.4934], ["C", 0.1667, 0.6667, 0.4795], ["C", 0.3333, 0.0, 0.4795], ["C", 0.1667, 0.1667, 0.4795], ["C", 0.3333, 0.5, 0.4795], ["C", 0.5, 0.8333, 0.4795], ["C", 0.5, 0.3333, 0.4795], ["C", 0.6667, 0.6667, 0.4795], ["C", 0.8333, 0.0, 0.4795], ["C", 0.6667, 0.1667, 0.4795], ["C", 0.8333, 0.5, 0.4795], ["C", 0.0, 0.8333, 0.4795], ["C", 0.0, 0.3333, 0.4795], ["Si", 0.1667, 0.6667, 0.4378], ["Si", 0.3333, 0.0, 0.4378], ["Si", 0.1667, 0.1667, 0.4378], ["Si", 0.3333, 0.5, 0.4378], ["Si", 0.5, 0.8333, 0.4378], ["Si", 0.5, 0.3333, 0.4378], ["Si", 0.6667, 0.6667, 0.4378], ["Si", 0.8333, 0.0, 0.4378], ["Si", 0.6667, 0.1667, 0.4378], ["Si", 0.8333, 0.5, 0.4378], ["Si", 0.0, 0.8333, 0.4378], ["Si", 0.0, 0.3333, 0.4378], ["C", 1.0, 0.5, 0.4241], ["C", 0.1667, 0.8333, 0.4241], ["C", 0.0, 0.0, 0.4241], ["C", 0.1667, 0.3333, 0.4241], ["C", 0.3333, 0.6667, 0.4241], ["C", 0.3333, 0.1667, 0.4241], ["C", 0.5, 0.5, 0.4241], ["C", 0.6667, 0.8333, 0.4241], ["C", 0.5, 1.0, 0.4241], ["C", 0.6667, 0.3333, 0.4241], ["C", 0.8333, 0.6667, 0.4241], ["C", 0.8333, 0.1667, 0.4241], ["Si", 1.0, 0.5, 0.3823], ["Si", 0.1667, 0.8333, 0.3823], ["Si", 0.0, 0.0, 0.3823], ["Si", 0.1667, 0.3333, 0.3823], ["Si", 0.3333, 0.6667, 0.3823], ["Si", 0.3333, 0.1667, 0.3823], ["Si", 0.5, 0.5, 0.3823], ["Si", 0.6667, 0.8333, 0.3823], ["Si", 0.5, 1.0, 0.3823], ["Si", 0.6667, 0.3333, 0.3823], ["Si", 0.8333, 0.6667, 0.3823], ["Si", 0.8333, 0.1667, 0.3823], ["C", 0.1667, 0.6667, 0.3684], ["C", 0.3333, 0.0, 0.3684], ["C", 0.1667, 0.1667, 0.3684], ["C", 0.3333, 0.5, 0.3684], ["C", 0.5, 0.8333, 0.3684], ["C", 0.5, 0.3333, 0.3684], ["C", 0.6667, 0.6667, 0.3684], ["C", 0.8333, 0.0, 0.3684], ["C", 0.6667, 0.1667, 0.3684], ["C", 0.8333, 0.5, 0.3684], ["C", 0.0, 0.8333, 0.3684], ["C", 0.0, 0.3333, 0.3684], ["H", 0.1667, 0.6667, 0.3448], ["H", 0.3333, 0.0, 0.3448], ["H", 0.1667, 0.1667, 0.3448], ["H", 0.3333, 0.5, 0.3448], ["H", 0.5, 0.8333, 0.3448], ["H", 0.5, 0.3333, 0.3448], ["H", 0.6667, 0.6667, 0.3448], ["H", 0.8333, 0.0, 0.3448], ["H", 0.6667, 0.1667, 0.3448], ["H", 0.8333, 0.5, 0.3448], ["H", 0.0, 0.8333, 0.3448], ["H", 0.0, 0.3333, 0.3448], ["Si", 0.9987, 0.4937, 0.9969], ["Si", 0.1621, 0.8298, 0.9992], ["Si", 0.9996, 0.0027, 0.9996], ["Si", 0.1666, 0.3362, 0.0026], ["Si", 0.3322, 0.6716, 0.0006], ["Si", 0.3286, 0.164, 0.0003], ["Si", 0.4984, 0.5032, 0.0016], ["Si", 0.6666, 0.8395, 0.0028], ["Si", 0.4954, 0.9991, 0.998], ["Si", 0.6622, 0.3313, 0.9982], ["Si", 0.8281, 0.6675, 0.9977], ["Si", 0.8301, 0.1662, 0.0016], ["C", 0.1611, 0.6632, 0.0135], ["C", 0.3302, 0.9986, 0.0135], ["C", 0.1659, 0.168, 0.0143], ["C", 0.3332, 0.5033, 0.0148], ["C", 0.4989, 0.8375, 0.0145], ["C", 0.4968, 0.3339, 0.0131], ["C", 0.665, 0.6687, 0.0144], ["C", 0.8345, 0.0022, 0.0149], ["C", 0.662, 0.1656, 0.0133], ["C", 0.832, 0.4999, 0.0109], ["C", 0.9962, 0.8327, 0.0125], ["C", 0.998, 0.3322, 0.0146], ["Si", 0.165, 0.6657, 0.055], ["Si", 0.3331, 0.9995, 0.0551], ["Si", 0.1665, 0.1665, 0.0559], ["Si", 0.3335, 0.5009, 0.0561], ["Si", 0.4996, 0.8347, 0.0557], ["Si", 0.4995, 0.3332, 0.0553], ["Si", 0.6667, 0.6668, 0.0558], ["Si", 0.8339, 0.0005, 0.0561], ["Si", 0.6652, 0.1663, 0.0551], ["Si", 0.8337, 0.5002, 0.0541], ["Si", 0.9992, 0.8328, 0.0547], ["Si", 0.9996, 0.3337, 0.0558], ["C", 0.1667, 0.5, 0.0693], ["C", 0.3333, 0.8333, 0.0693], ["C", 0.1667, 1.0, 0.0693], ["C", 0.3333, 0.3333, 0.0693], ["C", 0.5, 0.6667, 0.0693], ["C", 0.5, 0.1667, 0.0693], ["C", 0.6667, 0.5, 0.0693], ["C", 0.8333, 0.8333, 0.0693], ["C", 0.6667, 1.0, 0.0693], ["C", 0.8333, 0.3333, 0.0693], ["C", 0.0, 0.6667, 0.0693], ["C", 0.0, 0.1667, 0.0693], ["Si", 0.1667, 0.5, 0.1111], ["Si", 0.3333, 0.8333, 0.1111], ["Si", 0.1667, 1.0, 0.1111], ["Si", 0.3333, 0.3333, 0.1111], ["Si", 0.5, 0.6667, 0.1111], ["Si", 0.5, 0.1667, 0.1111], ["Si", 0.6667, 0.5, 0.1111], ["Si", 0.8333, 0.8333, 0.1111], ["Si", 0.6667, 1.0, 0.1111], ["Si", 0.8333, 0.3333, 0.1111], ["Si", 0.0, 0.6667, 0.1111], ["Si", 0.0, 0.1667, 0.1111], ["C", 0.1667, 0.6667, 0.125], ["C", 0.3333, 0.0, 0.125], ["C", 0.1667, 0.1667, 0.125], ["C", 0.3333, 0.5, 0.125], ["C", 0.5, 0.8333, 0.125], ["C", 0.5, 0.3333, 0.125], ["C", 0.6667, 0.6667, 0.125], ["C", 0.8333, 0.0, 0.125], ["C", 0.6667, 0.1667, 0.125], ["C", 0.8333, 0.5, 0.125], ["C", 0.0, 0.8333, 0.125], ["C", 0.0, 0.3333, 0.125], ["Si", 0.1667, 0.6667, 0.1666], ["Si", 0.3333, 0.0, 0.1666], ["Si", 0.1667, 0.1667, 0.1666], ["Si", 0.3333, 0.5, 0.1666], ["Si", 0.5, 0.8333, 0.1666], ["Si", 0.5, 0.3333, 0.1666], ["Si", 0.6667, 0.6667, 0.1666], ["Si", 0.8333, 0.0, 0.1666], ["Si", 0.6667, 0.1667, 0.1666], ["Si", 0.8333, 0.5, 0.1666], ["Si", 0.0, 0.8333, 0.1666], ["Si", 0.0, 0.3333, 0.1666], ["C", 1.0, 0.5, 0.1804], ["C", 0.1667, 0.8333, 0.1804], ["C", 0.0, 0.0, 0.1804], ["C", 0.1667, 0.3333, 0.1804], ["C", 0.3333, 0.6667, 0.1804], ["C", 0.3333, 0.1667, 0.1804], ["C", 0.5, 0.5, 0.1804], ["C", 0.6667, 0.8333, 0.1804], ["C", 0.5, 1.0, 0.1804], ["C", 0.6667, 0.3333, 0.1804], ["C", 0.8333, 0.6667, 0.1804], ["C", 0.8333, 0.1667, 0.1804], ["Si", 1.0, 0.5, 0.2221], ["Si", 0.1667, 0.8333, 0.2221], ["Si", 0.0, 0.0, 0.2221], ["Si", 0.1667, 0.3333, 0.2221], ["Si", 0.3333, 0.6667, 0.2221], ["Si", 0.3333, 0.1667, 0.2221], ["Si", 0.5, 0.5, 0.2221], ["Si", 0.6667, 0.8333, 0.2221], ["Si", 0.5, 1.0, 0.2221], ["Si", 0.6667, 0.3333, 0.2221], ["Si", 0.8333, 0.6667, 0.2221], ["Si", 0.8333, 0.1667, 0.2221], ["C", 0.1667, 0.6667, 0.236], ["C", 0.3333, 0.0, 0.236], ["C", 0.1667, 0.1667, 0.236], ["C", 0.3333, 0.5, 0.236], ["C", 0.5, 0.8333, 0.236], ["C", 0.5, 0.3333, 0.236], ["C", 0.6667, 0.6667, 0.236], ["C", 0.8333, 0.0, 0.236], ["C", 0.6667, 0.1667, 0.236], ["C", 0.8333, 0.5, 0.236], ["C", 0.0, 0.8333, 0.236], ["C", 0.0, 0.3333, 0.236], ["H", 0.1667, 0.6667, 0.2597], ["H", 0.3333, 0.0, 0.2597], ["H", 0.1667, 0.1667, 0.2597], ["H", 0.3333, 0.5, 0.2597], ["H", 0.5, 0.8333, 0.2597], ["H", 0.5, 0.3333, 0.2597], ["H", 0.6667, 0.6667, 0.2597], ["H", 0.8333, 0.0, 0.2597], ["H", 0.6667, 0.1667, 0.2597], ["H", 0.8333, 0.5, 0.2597], ["H", 0.0, 0.8333, 0.2597], ["H", 0.0, 0.3333, 0.2597], ["Al", 0.4077, 0.9101, 0.7153], ["O", 0.8555, 0.0258, 0.8048], ["Hf", 0.6815, 0.2989, 0.8201], ["Hf", 0.9323, 0.7353, 0.8292], ["O", 0.0003, 0.6683, 0.8711], ["O", 0.2482, 0.8394, 0.7379], ["Al", 0.2623, 0.2814, 0.6637], ["Al", 0.5008, 0.1699, 0.8851], ["Al", 0.4696, 0.5249, 0.756], ["O", 0.2709, 0.5607, 0.6947], ["O", 0.1054, 0.0042, 0.738], ["O", 0.8356, 0.1028, 0.9158], ["O", 0.3076, 0.9438, 0.6861], ["N", 0.7857, 0.1816, 0.6971], ["O", 0.8304, 0.6809, 0.6406], ["O", 0.0139, 0.0212, 0.9641], ["Hf", 0.1862, 0.8676, 0.8825], ["O", 0.0268, 0.8606, 0.6854], ["O", 0.7804, 0.4876, 0.6923], ["O", 0.4948, 0.5249, 0.9639], ["O", 0.1987, 0.841, 0.6382], ["O", 0.4984, 0.8622, 0.6864], ["O", 0.1856, 0.3429, 0.6387], ["O", 0.5872, 0.7383, 0.918], ["O", 0.129, 0.5306, 0.7632], ["O", 0.8868, 0.3109, 0.8372], ["Hf", 0.6975, 0.9108, 0.8372], ["O", 0.974, 0.6873, 0.7367], ["Al", 0.6531, 0.6854, 0.9488], ["O", 0.7902, 0.8612, 0.748], ["O", 0.0125, 0.9767, 0.6404], ["Hf", 0.4676, 0.6414, 0.6768], ["O", 0.3385, 0.7719, 0.7885], ["Hf", 0.293, 0.6009, 0.8128], ["O", 0.3973, 0.4096, 0.6879], ["Hf", 0.4369, 0.6913, 0.8839], ["Al", 0.3107, 0.8156, 0.9462], ["O", 0.1474, 0.9594, 0.9131], ["Al", 0.6817, 0.5314, 0.6633], ["O", 0.4727, 0.5145, 0.8684], ["Hf", 0.7837, 0.1799, 0.8797], ["O", 0.1419, 0.3805, 0.805], ["O", 0.607, 0.9169, 0.8807], ["Al", 0.7081, 0.0145, 0.6671], ["N", 0.4838, 0.993, 0.9587], ["Al", 0.1582, 0.085, 0.9393], ["O", 0.6574, 0.2629, 0.8639], ["O", 0.6009, 0.1238, 0.9108], ["O", 0.6501, 0.2058, 0.7812], ["Al", 0.8002, 0.532, 0.7303], ["N", 0.3361, 0.6764, 0.9633], ["O", 0.2027, 0.2298, 0.8539], ["Al", 0.1132, 0.3591, 0.7651], ["Al", 0.4942, 0.1779, 0.9429], ["Al", 0.2581, 0.4078, 0.7101], ["N", 0.6885, 0.6859, 0.6869], ["Al", 0.1003, 0.8585, 0.72], ["O", 0.1281, 0.2382, 0.6934], ["Hf", 0.3115, 0.3279, 0.8918], ["O", 0.8283, 0.1601, 0.9656], ["O", 0.1349, 0.2183, 0.9187], ["N", 0.9593, 0.1907, 0.7483], ["O", 0.4958, 0.6597, 0.7302], ["O", 0.1692, 0.826, 0.9634], ["Al", 0.3664, 0.8594, 0.6576], ["Hf", 0.2794, 0.1123, 0.8272], ["Hf", 0.7647, 0.1996, 0.7423], ["O", 0.5462, 0.0107, 0.7412], ["O", 0.9573, 0.3658, 0.8955], ["Hf", 0.8253, 0.3538, 0.6671], ["O", 0.3629, 0.039, 0.8627], ["Hf", 0.1172, 0.7026, 0.7708], ["O", 0.8165, 0.1673, 0.6406], ["O", 0.2818, 0.3914, 0.7483], ["O", 0.3141, 0.5046, 0.9121], ["Hf", 0.4836, 0.9891, 0.7852], ["O", 0.4547, 0.5491, 0.7948], ["N", 0.7515, 0.7478, 0.8355], ["O", 0.3224, 0.1534, 0.9633], ["O", 0.9974, 0.4573, 0.9614], ["O", 0.7975, 0.67, 0.9621], ["N", 0.6684, 0.3602, 0.6435], ["O", 0.6768, 0.8576, 0.6417], ["O", 0.3131, 0.7921, 0.9055], ["Hf", 0.0246, 0.5059, 0.8572], ["O", 0.9982, 0.8059, 0.789], ["Hf", 0.5767, 0.5457, 0.83], ["O", 0.8285, 0.4001, 0.745], ["Al", 0.8569, 0.8362, 0.6675], ["O", 0.6506, 0.549, 0.7459], ["O", 0.4803, 0.7234, 0.838], ["Hf", 0.9694, 0.9864, 0.7681], ["O", 0.3342, 0.0317, 0.7942], ["O", 0.6744, 0.8477, 0.9661], ["O", 0.1801, 0.355, 0.9659], ["O", 0.9915, 0.4854, 0.6413], ["O", 0.8726, 0.0755, 0.8593], ["Al", 0.33, 0.5177, 0.9504], ["Al", 0.946, 0.1429, 0.7059], ["O", 0.5192, 0.5283, 0.6409], ["Hf", 0.0227, 0.1895, 0.8272], ["O", 0.2305, 0.5647, 0.8581], ["Al", 0.6811, 0.7177, 0.7259], ["O", 0.1048, 0.9209, 0.8456], ["O", 0.637, 0.3134, 0.963], ["O", 0.1301, 0.1215, 0.8009], ["O", 0.0867, 0.6233, 0.8173], ["O", 0.8454, 0.9832, 0.6852], ["O", 0.5985, 0.023, 0.8222], ["N", 0.4268, 0.246, 0.9101], ["O", 0.5143, 0.0054, 0.6396], ["Al", 0.168, 0.9615, 0.6601], ["O", 0.2961, 0.1495, 0.6443], ["Hf", 0.6406, 0.962, 0.9308], ["Hf", 0.9922, 0.29, 0.9375], ["O", 0.7674, 0.5126, 0.8224], ["O", 0.357, 0.6969, 0.6409], ["O", 0.4906, 0.3075, 0.8249]]}, "structure_after_r2scan": {"lattice_angstrom": [[9.228, 5.328, 0.0], [-9.228, 5.328, 0.0], [0.0, 0.0, 45.338]], "sites_fractional": [["Si", 0.9984, 0.4989, 0.6056], ["Si", 0.1717, 0.835, 0.6024], ["Si", 0.9992, 0.9983, 0.6034], ["Si", 0.1671, 0.3372, 0.6037], ["Si", 0.3373, 0.6721, 0.6043], ["Si", 0.3279, 0.1695, 0.6062], ["Si", 0.505, 0.5071, 0.6043], ["Si", 0.6682, 0.8379, 0.6047], ["Si", 0.5029, 0.0068, 0.6037], ["Si", 0.6662, 0.3386, 0.6064], ["Si", 0.8359, 0.6705, 0.6043], ["Si", 0.8306, 0.1675, 0.6045], ["C", 0.1674, 0.666, 0.5911], ["C", 0.3347, 0.0067, 0.5906], ["C", 0.165, 0.1677, 0.5908], ["C", 0.3365, 0.505, 0.5909], ["C", 0.5023, 0.8381, 0.5902], ["C", 0.4966, 0.3346, 0.5923], ["C", 0.6699, 0.6721, 0.5903], ["C", 0.8344, 0.0023, 0.5909], ["C", 0.6675, 0.1724, 0.5906], ["C", 0.8342, 0.5033, 0.5909], ["C", 0.003, 0.8339, 0.5901], ["C", 0.9989, 0.3338, 0.5908], ["Si", 0.1663, 0.6659, 0.549], ["Si", 0.3339, 0.0023, 0.5488], ["Si", 0.1666, 0.1666, 0.5489], ["Si", 0.3343, 0.5014, 0.5491], ["Si", 0.5007, 0.8339, 0.5489], ["Si", 0.4988, 0.3327, 0.5496], ["Si", 0.6671, 0.6677, 0.5489], ["Si", 0.8334, 0.0004, 0.549], ["Si", 0.6669, 0.1681, 0.5491], ["Si", 0.8334, 0.5003, 0.5494], ["Si", 0.0002, 0.8327, 0.5486], ["Si", 0.9992, 0.3331, 0.5491], ["C", 0.1667, 0.5, 0.5351], ["C", 0.3333, 0.8333, 0.5351], ["C", 0.1667, 1.0, 0.5351], ["C", 0.3333, 0.3333, 0.5351], ["C", 0.5, 0.6667, 0.5351], ["C", 0.5, 0.1667, 0.5351], ["C", 0.6667, 0.5, 0.5351], ["C", 0.8333, 0.8333, 0.5351], ["C", 0.6667, 1.0, 0.5351], ["C", 0.8333, 0.3333, 0.5351], ["C", 0.0, 0.6667, 0.5351], ["C", 0.0, 0.1667, 0.5351], ["Si", 0.1667, 0.5, 0.4934], ["Si", 0.3333, 0.8333, 0.4934], ["Si", 0.1667, 1.0, 0.4934], ["Si", 0.3333, 0.3333, 0.4934], ["Si", 0.5, 0.6667, 0.4934], ["Si", 0.5, 0.1667, 0.4934], ["Si", 0.6667, 0.5, 0.4934], ["Si", 0.8333, 0.8333, 0.4934], ["Si", 0.6667, 1.0, 0.4934], ["Si", 0.8333, 0.3333, 0.4934], ["Si", 0.0, 0.6667, 0.4934], ["Si", 0.0, 0.1667, 0.4934], ["C", 0.1667, 0.6667, 0.4795], ["C", 0.3333, 0.0, 0.4795], ["C", 0.1667, 0.1667, 0.4795], ["C", 0.3333, 0.5, 0.4795], ["C", 0.5, 0.8333, 0.4795], ["C", 0.5, 0.3333, 0.4795], ["C", 0.6667, 0.6667, 0.4795], ["C", 0.8333, 0.0, 0.4795], ["C", 0.6667, 0.1667, 0.4795], ["C", 0.8333, 0.5, 0.4795], ["C", 0.0, 0.8333, 0.4795], ["C", 0.0, 0.3333, 0.4795], ["Si", 0.1667, 0.6667, 0.4378], ["Si", 0.3333, 0.0, 0.4378], ["Si", 0.1667, 0.1667, 0.4378], ["Si", 0.3333, 0.5, 0.4378], ["Si", 0.5, 0.8333, 0.4378], ["Si", 0.5, 0.3333, 0.4378], ["Si", 0.6667, 0.6667, 0.4378], ["Si", 0.8333, 0.0, 0.4378], ["Si", 0.6667, 0.1667, 0.4378], ["Si", 0.8333, 0.5, 0.4378], ["Si", 0.0, 0.8333, 0.4378], ["Si", 0.0, 0.3333, 0.4378], ["C", 1.0, 0.5, 0.4241], ["C", 0.1667, 0.8333, 0.4241], ["C", 0.0, 0.0, 0.4241], ["C", 0.1667, 0.3333, 0.4241], ["C", 0.3333, 0.6667, 0.4241], ["C", 0.3333, 0.1667, 0.4241], ["C", 0.5, 0.5, 0.4241], ["C", 0.6667, 0.8333, 0.4241], ["C", 0.5, 1.0, 0.4241], ["C", 0.6667, 0.3333, 0.4241], ["C", 0.8333, 0.6667, 0.4241], ["C", 0.8333, 0.1667, 0.4241], ["Si", 1.0, 0.5, 0.3823], ["Si", 0.1667, 0.8333, 0.3823], ["Si", 0.0, 0.0, 0.3823], ["Si", 0.1667, 0.3333, 0.3823], ["Si", 0.3333, 0.6667, 0.3823], ["Si", 0.3333, 0.1667, 0.3823], ["Si", 0.5, 0.5, 0.3823], ["Si", 0.6667, 0.8333, 0.3823], ["Si", 0.5, 1.0, 0.3823], ["Si", 0.6667, 0.3333, 0.3823], ["Si", 0.8333, 0.6667, 0.3823], ["Si", 0.8333, 0.1667, 0.3823], ["C", 0.1667, 0.6667, 0.3684], ["C", 0.3333, 0.0, 0.3684], ["C", 0.1667, 0.1667, 0.3684], ["C", 0.3333, 0.5, 0.3684], ["C", 0.5, 0.8333, 0.3684], ["C", 0.5, 0.3333, 0.3684], ["C", 0.6667, 0.6667, 0.3684], ["C", 0.8333, 0.0, 0.3684], ["C", 0.6667, 0.1667, 0.3684], ["C", 0.8333, 0.5, 0.3684], ["C", 0.0, 0.8333, 0.3684], ["C", 0.0, 0.3333, 0.3684], ["H", 0.1667, 0.6667, 0.3448], ["H", 0.3333, 0.0, 0.3448], ["H", 0.1667, 0.1667, 0.3448], ["H", 0.3333, 0.5, 0.3448], ["H", 0.5, 0.8333, 0.3448], ["H", 0.5, 0.3333, 0.3448], ["H", 0.6667, 0.6667, 0.3448], ["H", 0.8333, 0.0, 0.3448], ["H", 0.6667, 0.1667, 0.3448], ["H", 0.8333, 0.5, 0.3448], ["H", 0.0, 0.8333, 0.3448], ["H", 0.0, 0.3333, 0.3448], ["Si", 0.9974, 0.4878, 0.9961], ["Si", 0.1637, 0.8268, 0.999], ["Si", 0.9989, 0.9989, 0.9999], ["Si", 0.1667, 0.3327, 0.0022], ["Si", 0.3322, 0.6673, 0.0004], ["Si", 0.3273, 0.1605, 0.0006], ["Si", 0.4984, 0.4992, 0.0018], ["Si", 0.6662, 0.8333, 0.0043], ["Si", 0.4955, 0.9967, 0.9988], ["Si", 0.6619, 0.3287, 0.9984], ["Si", 0.8294, 0.6639, 0.9981], ["Si", 0.8284, 0.1613, 0.0015], ["C", 0.1607, 0.6593, 0.0131], ["C", 0.3299, 0.9961, 0.0138], ["C", 0.1653, 0.1651, 0.0143], ["C", 0.3329, 0.4997, 0.0147], ["C", 0.4985, 0.8338, 0.0148], ["C", 0.4961, 0.3304, 0.0132], ["C", 0.6653, 0.6637, 0.0149], ["C", 0.834, 0.999, 0.0152], ["C", 0.6629, 0.1638, 0.0136], ["C", 0.8325, 0.4966, 0.0108], ["C", 0.9975, 0.83, 0.0124], ["C", 0.9972, 0.3276, 0.0141], ["Si", 0.1646, 0.6646, 0.0548], ["Si", 0.3329, 0.9991, 0.0553], ["Si", 0.1665, 0.1662, 0.0558], ["Si", 0.3333, 0.5002, 0.056], ["Si", 0.4991, 0.834, 0.0559], ["Si", 0.4992, 0.3327, 0.0553], ["Si", 0.6666, 0.6657, 0.0561], ["Si", 0.8342, 0.0004, 0.0562], ["Si", 0.6655, 0.1659, 0.0552], ["Si", 0.834, 0.4996, 0.0541], ["Si", 0.9995, 0.8322, 0.0547], ["Si", 0.9993, 0.3327, 0.0556], ["C", 0.1667, 0.5, 0.0693], ["C", 0.3333, 0.8333, 0.0693], ["C", 0.1667, 1.0, 0.0693], ["C", 0.3333, 0.3333, 0.0693], ["C", 0.5, 0.6667, 0.0693], ["C", 0.5, 0.1667, 0.0693], ["C", 0.6667, 0.5, 0.0693], ["C", 0.8333, 0.8333, 0.0693], ["C", 0.6667, 1.0, 0.0693], ["C", 0.8333, 0.3333, 0.0693], ["C", 0.0, 0.6667, 0.0693], ["C", 0.0, 0.1667, 0.0693], ["Si", 0.1667, 0.5, 0.1111], ["Si", 0.3333, 0.8333, 0.1111], ["Si", 0.1667, 1.0, 0.1111], ["Si", 0.3333, 0.3333, 0.1111], ["Si", 0.5, 0.6667, 0.1111], ["Si", 0.5, 0.1667, 0.1111], ["Si", 0.6667, 0.5, 0.1111], ["Si", 0.8333, 0.8333, 0.1111], ["Si", 0.6667, 1.0, 0.1111], ["Si", 0.8333, 0.3333, 0.1111], ["Si", 0.0, 0.6667, 0.1111], ["Si", 0.0, 0.1667, 0.1111], ["C", 0.1667, 0.6667, 0.125], ["C", 0.3333, 0.0, 0.125], ["C", 0.1667, 0.1667, 0.125], ["C", 0.3333, 0.5, 0.125], ["C", 0.5, 0.8333, 0.125], ["C", 0.5, 0.3333, 0.125], ["C", 0.6667, 0.6667, 0.125], ["C", 0.8333, 0.0, 0.125], ["C", 0.6667, 0.1667, 0.125], ["C", 0.8333, 0.5, 0.125], ["C", 0.0, 0.8333, 0.125], ["C", 0.0, 0.3333, 0.125], ["Si", 0.1667, 0.6667, 0.1666], ["Si", 0.3333, 0.0, 0.1666], ["Si", 0.1667, 0.1667, 0.1666], ["Si", 0.3333, 0.5, 0.1666], ["Si", 0.5, 0.8333, 0.1666], ["Si", 0.5, 0.3333, 0.1666], ["Si", 0.6667, 0.6667, 0.1666], ["Si", 0.8333, 0.0, 0.1666], ["Si", 0.6667, 0.1667, 0.1666], ["Si", 0.8333, 0.5, 0.1666], ["Si", 0.0, 0.8333, 0.1666], ["Si", 0.0, 0.3333, 0.1666], ["C", 1.0, 0.5, 0.1804], ["C", 0.1667, 0.8333, 0.1804], ["C", 0.0, 0.0, 0.1804], ["C", 0.1667, 0.3333, 0.1804], ["C", 0.3333, 0.6667, 0.1804], ["C", 0.3333, 0.1667, 0.1804], ["C", 0.5, 0.5, 0.1804], ["C", 0.6667, 0.8333, 0.1804], ["C", 0.5, 1.0, 0.1804], ["C", 0.6667, 0.3333, 0.1804], ["C", 0.8333, 0.6667, 0.1804], ["C", 0.8333, 0.1667, 0.1804], ["Si", 1.0, 0.5, 0.2221], ["Si", 0.1667, 0.8333, 0.2221], ["Si", 0.0, 0.0, 0.2221], ["Si", 0.1667, 0.3333, 0.2221], ["Si", 0.3333, 0.6667, 0.2221], ["Si", 0.3333, 0.1667, 0.2221], ["Si", 0.5, 0.5, 0.2221], ["Si", 0.6667, 0.8333, 0.2221], ["Si", 0.5, 1.0, 0.2221], ["Si", 0.6667, 0.3333, 0.2221], ["Si", 0.8333, 0.6667, 0.2221], ["Si", 0.8333, 0.1667, 0.2221], ["C", 0.1667, 0.6667, 0.236], ["C", 0.3333, 0.0, 0.236], ["C", 0.1667, 0.1667, 0.236], ["C", 0.3333, 0.5, 0.236], ["C", 0.5, 0.8333, 0.236], ["C", 0.5, 0.3333, 0.236], ["C", 0.6667, 0.6667, 0.236], ["C", 0.8333, 0.0, 0.236], ["C", 0.6667, 0.1667, 0.236], ["C", 0.8333, 0.5, 0.236], ["C", 0.0, 0.8333, 0.236], ["C", 0.0, 0.3333, 0.236], ["H", 0.1667, 0.6667, 0.2597], ["H", 0.3333, 0.0, 0.2597], ["H", 0.1667, 0.1667, 0.2597], ["H", 0.3333, 0.5, 0.2597], ["H", 0.5, 0.8333, 0.2597], ["H", 0.5, 0.3333, 0.2597], ["H", 0.6667, 0.6667, 0.2597], ["H", 0.8333, 0.0, 0.2597], ["H", 0.6667, 0.1667, 0.2597], ["H", 0.8333, 0.5, 0.2597], ["H", 0.0, 0.8333, 0.2597], ["H", 0.0, 0.3333, 0.2597], ["Al", 0.4085, 0.8301, 0.7164], ["O", 0.8903, 0.9939, 0.8038], ["Hf", 0.6896, 0.2705, 0.819], ["Hf", 0.9546, 0.7047, 0.8272], ["O", 0.018, 0.6433, 0.8694], ["O", 0.2781, 0.81, 0.7455], ["Al", 0.2526, 0.299, 0.667], ["Al", 0.5106, 0.1342, 0.8854], ["Al", 0.4862, 0.4982, 0.7582], ["O", 0.3309, 0.6419, 0.7019], ["O", 0.1479, 0.9862, 0.7381], ["O", 0.8521, 0.0806, 0.9161], ["O", 0.2945, 0.8803, 0.6926], ["N", 0.7902, 0.18, 0.6983], ["O", 0.8339, 0.6798, 0.641], ["O", 0.0106, 0.0163, 0.9643], ["Hf", 0.1855, 0.8469, 0.8834], ["O", 0.0383, 0.8672, 0.6856], ["O", 0.7861, 0.4788, 0.6926], ["O", 0.4977, 0.5208, 0.9641], ["O", 0.1986, 0.8505, 0.6389], ["O", 0.5319, 0.8718, 0.6831], ["O", 0.1771, 0.3427, 0.6389], ["O", 0.6035, 0.743, 0.9185], ["O", 0.1331, 0.4865, 0.7492], ["O", 0.8959, 0.274, 0.8361], ["Hf", 0.721, 0.8751, 0.8339], ["O", 0.0015, 0.6653, 0.732], ["Al", 0.6581, 0.6803, 0.9493], ["O", 0.8338, 0.8377, 0.7442], ["O", 0.0025, 0.9743, 0.6395], ["Hf", 0.4975, 0.6591, 0.6719], ["O", 0.3216, 0.7063, 0.791], ["Hf", 0.3245, 0.5601, 0.8146], ["O", 0.3855, 0.4455, 0.6876], ["Hf", 0.4592, 0.6812, 0.8842], ["Al", 0.3177, 0.8115, 0.9459], ["O", 0.1418, 0.942, 0.913], ["Al", 0.6931, 0.5282, 0.6634], ["O", 0.5007, 0.4934, 0.8735], ["Hf", 0.7934, 0.1362, 0.8779], ["O", 0.1491, 0.3599, 0.8023], ["O", 0.6225, 0.899, 0.8732], ["Al", 0.7149, 0.0133, 0.6696], ["N", 0.4876, 0.9925, 0.9596], ["Al", 0.152, 0.0664, 0.9393], ["O", 0.6515, 0.1947, 0.8595], ["O", 0.6208, 0.0992, 0.9096], ["O", 0.6406, 0.1538, 0.7825], ["Al", 0.8171, 0.5158, 0.7309], ["N", 0.3392, 0.6711, 0.9631], ["O", 0.2212, 0.2176, 0.8539], ["Al", 0.1211, 0.3252, 0.7632], ["Al", 0.4886, 0.1713, 0.9447], ["Al", 0.2674, 0.4625, 0.7154], ["N", 0.6925, 0.6818, 0.6873], ["Al", 0.1375, 0.8441, 0.717], ["O", 0.1286, 0.2795, 0.6963], ["Hf", 0.3261, 0.3108, 0.8924], ["O", 0.8206, 0.1471, 0.9648], ["O", 0.1477, 0.21, 0.9191], ["N", 0.9565, 0.1638, 0.7488], ["O", 0.5177, 0.6588, 0.7413], ["O", 0.177, 0.825, 0.9633], ["Al", 0.3637, 0.8548, 0.6588], ["Hf", 0.2955, 0.0867, 0.8275], ["Hf", 0.7627, 0.175, 0.7446], ["O", 0.5591, 0.9697, 0.7386], ["O", 0.9647, 0.3402, 0.894], ["Hf", 0.8259, 0.3443, 0.667], ["O", 0.365, 0.0085, 0.8641], ["Hf", 0.115, 0.6459, 0.7686], ["O", 0.8099, 0.1588, 0.6408], ["O", 0.3005, 0.3802, 0.7476], ["O", 0.3287, 0.4955, 0.9118], ["Hf", 0.4683, 0.9266, 0.7798], ["O", 0.4711, 0.5006, 0.7972], ["N", 0.7722, 0.7144, 0.8335], ["O", 0.3187, 0.1471, 0.9634], ["O", 0.9937, 0.4436, 0.9609], ["O", 0.8019, 0.6653, 0.9625], ["N", 0.6708, 0.3571, 0.6437], ["O", 0.6746, 0.8469, 0.6413], ["O", 0.3222, 0.7853, 0.9059], ["Hf", 0.0322, 0.4762, 0.855], ["O", 0.0153, 0.7754, 0.7862], ["Hf", 0.5954, 0.5155, 0.834], ["O", 0.829, 0.3831, 0.7507], ["Al", 0.8639, 0.8345, 0.6694], ["O", 0.6616, 0.5268, 0.7441], ["O", 0.5053, 0.6735, 0.8397], ["Hf", 0.0033, 0.9534, 0.7676], ["O", 0.349, 0.9929, 0.7984], ["O", 0.6758, 0.8367, 0.9681], ["O", 0.1822, 0.3509, 0.9655], ["O", 0.9904, 0.4823, 0.6414], ["O", 0.8939, 0.0444, 0.8578], ["Al", 0.3329, 0.5124, 0.9499], ["Al", 0.9511, 0.1462, 0.7072], ["O", 0.526, 0.5243, 0.6405], ["Hf", 0.0404, 0.1639, 0.826], ["O", 0.2423, 0.5463, 0.8566], ["Al", 0.6875, 0.6995, 0.7279], ["O", 0.1112, 0.8966, 0.8446], ["O", 0.6353, 0.3086, 0.9633], ["O", 0.1611, 0.1107, 0.7992], ["O", 0.0564, 0.5716, 0.8137], ["O", 0.8586, 0.9874, 0.685], ["O", 0.5987, 0.9168, 0.8084], ["N", 0.4398, 0.2214, 0.9088], ["O", 0.4978, 0.0041, 0.6395], ["Al", 0.1519, 0.9686, 0.657], ["O", 0.2874, 0.1566, 0.6465], ["Hf", 0.6614, 0.971, 0.9366], ["Hf", 0.997, 0.2785, 0.9361], ["O", 0.7767, 0.4796, 0.826], ["O", 0.3525, 0.6939, 0.6409], ["O", 0.5029, 0.2777, 0.8259]]}, "definitions": "The barrier for holes is the channel's valence edge less the insulator's, and that for electrons is the insulator's conduction edge less the channel's. By our own rule, the glass's valence edge passes over one filled level for every 20 anions, which in oxides usually puts it 0.2 to 0.7 eV under the highest, and with nitrogen can put it further. Its conduction edge passes over up to as many empty levels that are spread over fewer than ten atoms.", "run_times": ["r²SCAN and HSE06 on the channel's crystal (8 atoms): 8 s on 16 vCPUs (Intel Xeon).", "melt, quench and vibrations of the glass with PET-MAD, 6 runs (112 atoms): 1,191 to 1,265 s each on 4 vCPUs (Intel Xeon).", "r²SCAN relaxation of the glass in the DFT code, 6 runs (112 atoms): 150 to 450 s each on 16 vCPUs (AMD EPYC).", "levels of the glass in the DFT code, once with HSE06 and twice with dielectric-dependent PBE0, 6 runs (112 atoms): 351 to 1,227 s each on 16 vCPUs (AMD EPYC, Intel Xeon).", "melt and quench of the insulator on the channel with PET-MAD, 10 runs (286 atoms): 765 to 1,638 s each on 16 vCPUs (AMD EPYC, Intel Xeon).", "r²SCAN relaxation of the stack in the DFT code, 10 runs (382 atoms): 304 to 723 s each on 16 vCPUs (Intel Xeon)."]}